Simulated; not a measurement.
{"formula": "C22H30FeO4", "space_group": "P-1", "property": "Bader charges", "method": {"name": "r²SCAN+rVV10, with Bader's analysis of the density", "program": "our DFT code", "known_error": "In our tests on over 100 crystals, our DFT code's and VASP's mean charges of an element differed by 0.01 e in the median, and by about 0.3 e at most, in perchlorates, where our DFT code's match a calculation with all the electrons."}, "notes": ["Sites are numbered by element in the order of the structure's list, and are given only where an element's atoms differ by 0.05 e or more.", "A Bader charge is not an oxidation state: in a salt it's usually smaller, and in an alloy it also counts how the atoms share the space.", "Our own script averages the atoms' charges, and gives any maximum of the density on a bond between two like atoms of a non-metal or metalloid to those atoms.", "The remaining notes are on the crystal's structure and ground state.", "In a crystal of molecules, the gap in r²SCAN+rVV10 was typically 35 to 45% narrower than by G₀W₀ in our tests."], "values": {"mean_charges_e": {"Fe": 0.82, "H": 0.04, "C": 0.13, "O": -1.2}, "charges_of_unlike_sites_e": {"H1": 0.07, "H2": 0.04, "H3": 0.07, "H4": -0.01, "H5": 0.05, "H6": 0.05, "H7": 0.03, "H8": 0.0, "H9": 0.08, "H10": 0.02, "H11": 0.07, "H12": 0.07, "H13": 0.05, "H14": 0.03, "H15": 0.0, "C1": -0.15, "C2": -0.15, "C3": -0.12, "C4": -0.16, "C5": -0.02, "C6": -0.15, "C7": 0.41, "C8": 0.04, "C9": 0.08, "C10": -0.03, "C11": 1.62, "O1": -1.16, "O2": -1.24}, "mean_basin_volumes_Å3": {"Fe": 10.3, "H": 6.6, "C": 8.9, "O": 15.9}}, "structure": {"cell": {"a": 6.118, "b": 8.03, "c": 10.168, "alpha": 84.14, "beta": 76.04, "gamma": 82.69}, "sites": [["Fe", "1a", 0, 0, 0], ["H", "2i", 0.0627, 0.7859, 0.2262], ["H", "2i", 0.0568, 0.6093, 0.694], ["H", "2i", 0.0564, 0.1177, 0.4075], ["H", "2i", 0.1034, 0.4277, 0.8024], ["H", "2i", 0.1514, 0.1941, 0.541], ["H", "2i", 0.1915, 0.2861, 0.0359], ["H", "2i", 0.24, 0.4333, 0.6275], ["H", "2i", 0.235, 0.586, 0.9633], ["H", "2i", 0.3096, 0.0196, 0.4544], ["H", "2i", 0.3003, 0.5265, 0.1969], ["H", "2i", 0.3398, 0.0279, 0.7599], ["H", "2i", 0.3919, 0.9788, 0.1016], ["H", "2i", 0.3736, 0.6374, 0.3202], ["H", "2i", 0.4546, 0.7162, 0.9015], ["H", "2i", 0.4808, 0.339, 0.8523], ["C", "2i", 0.0376, 0.9162, 0.1898], ["C", "2i", 0.1067, 0.1801, 0.0889], ["C", "2i", 0.1333, 0.8206, 0.8665], ["C", "2i", 0.1752, 0.9849, 0.8034], ["C", "2i", 0.183, 0.5085, 0.7154], ["C", "2i", 0.2121, 0.0182, 0.1233], ["C", "2i", 0.2036, 0.1378, 0.4438], ["C", "2i", 0.3057, 0.6742, 0.8788], ["C", "2i", 0.3833, 0.5754, 0.7491], ["C", "2i", 0.4401, 0.5712, 0.2277], ["C", "2i", 0.4929, 0.6942, 0.6324], ["O", "2i", 0.3242, 0.2522, 0.3419], ["O", "2i", 0.4271, 0.7371, 0.5295]], "relaxed_in": "r²SCAN+rVV10", "starting_structure": "a measured one from the Crystallography Open Database"}, "ground_state": {"method": "r²SCAN+rVV10", "program": "our DFT code", "energy_above_hull_meV_per_atom": 149, "magnetic_order": "none"}, "notes_on_the_results": {"notes": ["The basins leave out 2% of the cell, where the density is under 0.001 electrons per bohr³.", "The remaining notes are on the crystal's structure and ground state.", "Its volume ends 8% smaller than in the measured structure from which it began. The calculation leaves out thermal and zero-point expansion."]}, "run_times": {"this_property": ["Our DFT code, r²SCAN+rVV10 single point with Bader charges (57 atoms, 90 k-points): 42 s on 16 vCPUs (Intel Xeon)."]}}